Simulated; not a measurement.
{"formula": "Ca5(PO4)3F", "space_group": "P6_3/m", "property": "relaxed structure and ground state", "method": {"name": "LAK", "program": "VASP 6.6.1", "in_general": "The crystal is relaxed with density functional theory in VASP, a plane-wave PAW code, using LAK, a meta-GGA functional, with spin. DFT starts from a learned potential's guess (PET-MAD or PET-OMat) where that lies near the starting structure, and from the starting structure too where the guess goes far. A few collinear magnetic orders are tried wherever a moment survives, and the relaxation keeps the starting symmetry unless such an order lowers it. All this is at 0 K, for perfectly ordered crystals, without zero-point energy, spin–orbit coupling, a Hubbard U or long-range dispersion forces. VASP gives the energies, forces and stresses, and our own optimiser moves the atoms and the cell, with the stress corrected for the finite cutoff."}, "values": {"volume_Å3_per_atom": 12.49, "density_g_per_cm3": 3.19, "formation_energy_eV_per_atom": -3.283, "band_gap_eV": 6.34, "least_direct_gap_eV": 6.38, "magnetic_order": "none"}, "structure": {"cell": {"a": 9.382, "c": 6.883}, "sites": [["Ca", "4f", "1/3", "2/3", 0.0011], ["Ca", "6h", 0.0058, 0.2479, 0.25], ["P", "6h", 0.3978, 0.3684, 0.25], ["O", "6h", 0.158, 0.6743, 0.25], ["O", "6h", 0.5333, 0.1211, 0.25], ["O", "12i", 0.0852, 0.3413, 0.5702], ["F", "2a", 0, 0, 0.25]], "relaxed_in": "LAK", "starting_structure": "a measured one from the Crystallography Open Database", "before_relaxation": {"space_group": "P6_3/m", "cell": {"a": 9.372, "c": 6.883}, "sites": [["Ca", "4f", "1/3", "2/3", 0.0011], ["Ca", "6h", 0.0071, 0.249, 0.25], ["P", "6h", 0.3984, 0.369, 0.25], ["O", "6h", 0.1575, 0.6731, 0.25], ["O", "6h", 0.5335, 0.1211, 0.25], ["O", "12i", 0.084, 0.3411, 0.5708], ["F", "2a", 0, 0, 0.25]]}}, "measured": ["Measured at an unlisted temperature: a = 9.372 Å and c = 6.883 Å (source paper unknown; COD 2104755). The relaxed volume is 0.2% larger. In the measured cell, the relaxed fractional coordinates put every atom within 0.02 Å of its measured place."], "notes_on_the_results": {"notes": ["Relaxed Ca₅(PO₄)₃F: space group P6_3/m, 42 atoms in the primitive cell, 12.49 Å³ per atom, 3.19 g/cm³", "Neighbours: Ca1 has 9 O (3 at 2.40, 3 at 2.45 and 3 at 2.81 Å). Ca2 has 1 F at 2.30 Å and 6 O at 2.35 to 2.70 Å [distorted CaFO₆ pentagonal bipyramid]. P has 4 O at 1.54 Å. O1 and O3 have 1 P at 1.54 Å and 3 Ca (2 at 2.35 to 2.48 and 1 at 2.70 to 2.81 Å). O2 has 1 P at 1.54 Å and 3 Ca (1 at 2.37 and 2 at 2.45 Å). F has 3 Ca at 2.30 Å. The shortest Ca–Ca distance is 3.43 Å.", "Formation energy: −3.283 eV per atom, from fcc Ca (space group Fm-3m), black P (space group Cmce; measured enthalpies start from red P or else from white P, which lies higher), O₂ molecules and F₂ molecules.", "Magnetism: no moments survive from a start with parallel spins.", "Band gap (LAK): 6.34 eV, indirect, from a point near k = (0.14, 0.16, 0) to Γ. At their nearest, the two edges' k-points lie 0.20 Å⁻¹ apart. The least direct gap is 6.38 eV, at Γ. Here k is in the reciprocal axes of the conventional cell."]}, "run_times": {"this_calculation": ["The learned potential PET-MAD, first guess at the structure, which DFT may not use (42 atoms): 18 s on 4 vCPUs (Intel Xeon).", "VASP, LAK single point (42 atoms, 12 k-points, spin-polarised, light settings): 8.9 min on 4 vCPUs (AMD EPYC).", "VASP, LAK single point (42 atoms, 80 k-points): 5.3 min on 16 vCPUs (Intel Xeon).", "The learned potential PET-OMat, finite-difference Hessian to precondition DFT's relaxation (42 atoms): 10 s on 4 vCPUs (Intel Xeon).", "VASP, LAK relaxation (42 atoms, 12 k-points, 3 steps): 7.8 min on 16 vCPUs (AMD EPYC).", "VASP, LAK single point with band energies (42 atoms, 36 k-points, bands at 80 k-points): 31 min on 16 vCPUs (AMD EPYC).", "Together these used 12 vCPU-hours."]}}